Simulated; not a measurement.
{"material": "amorphous B₂Ti₂O₇ on AlGaAs₂", "family": "amorphous insulators on silicon, germanium and other cubic channels", "design": {"channel": "AlGaAs2", "host": "B", "guest": "Ti", "share": 0.5, "nitrogen": 0}, "what": "band alignment of amorphous B₂Ti₂O₇ and AlGaAs₂(001), as the mean of 10 stacks", "method": "A stack is periodic, with two abrupt interfaces on AlGaAs₂(001), and has no native oxide, interlayer, hydrogen or fixed charge. Both of the channel's faces end in Al and Ga. The insulator has just enough extra anions to take the electrons of the faces' cut bonds. The channel is an unstrained, ordered cell of eight atoms, and not a random alloy. The insulator was melted and quenched between the faces by the learned potential PET-MAD, with every mass set to 25 u, under restraints that keep the channel whole, its back bonds free of anions, the anions apart and the film unpolarised. Then r²SCAN relaxed it for up to about eight steps at one k-point, with the channel's inner planes held, and lined up the two sides by the potentials at their atoms. The insulator's edges are medians over 6 cells of the glass alone, which PET-MAD quenched and r²SCAN relaxed. They are from PBE0 with 1/ε∞ of exact exchange, in one snapshot of PET-MAD's zero-point and 300 K vibrations. The channel's edges are HSE06's at r²SCAN's lattice, with the valence edge raised as spin–orbit coupling raises r²SCAN's. The code is our DFT code, but for the channel's lattice and spin–orbit shift and the glass's ε∞, which are VASP's. The optical permittivity is from r²SCAN in VASP.", "check_against_measurements": {"summary": "This method failed its check, against internal photoemission from one group on 12 channels and photoemission from seven groups on silicon. Between channels, a change in the insulator's conduction edge over the channel's valence edge was 0.68 eV off (root mean square), where 0.5 was allowed and predicting no change gives 0.70. A change of insulator was 0.69 eV off for electrons, against 0.64, and 0.87 for holes, against 0.92. Without silica, both were about twice as far off as predicting no change. Against internal photoemission, the conduction edges of insulators other than silica lay 0.5 eV too low on silicon, on average, and 0.5 eV too high on germanium. Barriers for holes were 0.7 eV too high on average, and Al₂O₃'s and HfO₂'s on silicon 0.9 to 2.3 eV too high. Nine of the alloy channels weren't compared, SiGe among them. The channel's gap, which the barrier for electrons subtracts, is unchecked, as are the density, the permittivity and the bonds.", "properties": {}}, "caveats": ["The potential feels no long-range field, and it sets where the ions near the interface end up, and so the interface's dipole. Melting eight pairs again in r²SCAN moved their mean barriers by up to 0.7 eV, and the standard errors leave that out.", "A stack has a gap if r²SCAN gives it over 0.3 eV at its one k-point. The others are averaged in, and the mean is unsound if they are the majority.", "By our own rule, a cell is partly crystallised if its cations' strongest Bragg peak is over half a perfect crystal's. Glassy ones have 0.15 to 0.4 of it, and some lie between.", "The hybrid's gaps of these glasses can miss those of real films by about 2 eV either way. Silica's is 9.9 eV against a measured 8.9 (Afanas'ev and Stesmans, 2000)."], "percent_of_stacks_with_a_gap": 90.0, "channel_gap_ev": 1.736, "values": {"electron_barrier_ev": 0.359, "hole_barrier_ev": 4.077, "insulator_gap_ev": 6.172, "density_g_cm3": 2.398, "optical_permittivity": 3.129}, "standard_errors_of_sampling": {"electron_barrier_ev": 0.172, "hole_barrier_ev": 0.196, "insulator_gap_ev": 0.203, "density_g_cm3": 0.074, "optical_permittivity": 0.089}, "standard_deviation_between_stacks_ev": 0.478, "with_the_glass_edges_from": {"r2scan": {"electron_barrier_ev": -0.74, "hole_barrier_ev": 2.728}, "hse06": {"electron_barrier_ev": -0.242, "hole_barrier_ev": 3.473}, "dielectric_dependent_pbe0_at_rest": {"electron_barrier_ev": 0.379, "hole_barrier_ev": 4.311}}, "partly_crystallised_but_counted_with_the_rest": {"stacks": "0 of 10", "cells_of_the_glass": "0 of 6"}, "definitions": "The barrier for holes is the channel's valence edge less the insulator's, and that for electrons is the insulator's conduction edge less the channel's. By our own rule, the glass's valence edge passes over one filled level for every 20 anions, which in oxides usually puts it 0.2 to 0.7 eV under the highest, and with nitrogen can put it further. Its conduction edge passes over up to as many empty levels that are spread over fewer than ten atoms.", "run_times": ["r²SCAN and HSE06 on the channel's crystal in our DFT code (8 atoms): 41 s on 16 vCPUs (AMD EPYC).", "melt, quench and vibrations of the glass with PET-MAD, 6 runs (110 atoms): 1,914 to 2,860 s each on 4 vCPUs (AMD EPYC).", "r²SCAN relaxation of the glass in our DFT code, 6 runs (110 atoms): 242 to 987 s each on 16 vCPUs (AMD EPYC, Intel Xeon).", "levels of the glass in our DFT code, once with HSE06 and twice with dielectric-dependent PBE0, 6 runs (110 atoms): 272 to 730 s each on 16 vCPUs (AMD EPYC, Intel Xeon).", "melt and quench of the insulator on the channel with PET-MAD, 10 runs (243 atoms): 1,064 to 1,293 s each on 16 vCPUs (AMD EPYC).", "r²SCAN relaxation of the stack in our DFT code, 10 runs (243 atoms): 284 to 983 s each on 16 vCPUs (Intel Xeon)."]}